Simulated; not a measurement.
{"material": "amorphous Mg₂₉Zn₂₉Ga₂₃Hf₁₉ oxide", "nominal_atomic_percent": {"Ga": 9.98, "Hf": 8.24, "Mg": 12.58, "O": 56.62, "Zn": 12.58}, "how_its_cells_were_made": "The learned potential PET-MAD-S 1.6 cooled 6 melts of about 100 atoms (starting temperature 2900 to 4300 K) at 63 to 230 K/ps, with its pressure corrected to DFT's, to 45% of their starting temperature, and then to 300 K in a few ps. VASP, in r²SCAN+rVV10 without spin, then relaxed each glass's atoms and volume at 0 K. Springs kept the hot anions from pairing. So fast a quench leaves more disorder than a real glass has, and the composition may really crystallise or unmix.", "cell": "Number 2 of 6. One cell's values scatter about the glass's.", "atoms_in_the_cell": {"Ga": 10, "Hf": 8, "Mg": 12, "O": 55, "Zn": 12}, "structure": {"method": "A learned potential's quench, last relaxed in r²SCAN+rVV10 by our DFT code.", "cubic_cell_side_angstrom": 10.66, "positions_angstrom": {"Ga": [[0.2, 3.01, 6.05], [8.27, 3.0, 9.9], [2.76, 5.86, 6.7], [3.16, 4.39, 0.91], [2.41, 8.43, 4.87], [1.54, 3.54, 3.44], [2.31, 9.39, 7.76], [8.49, 10.38, 3.33], [5.09, 7.97, 3.33], [1.99, 7.24, 9.93]], "Hf": [[3.06, 3.12, 8.64], [5.11, 8.18, 8.7], [8.24, 5.9, 9.97], [5.16, 3.28, 5.68], [2.09, 0.77, 10.47], [6.5, 3.16, 1.93], [8.19, 3.99, 6.73], [1.7, 6.92, 2.21]], "Mg": [[2.82, 1.16, 5.64], [7.5, 5.46, 4.28], [9.52, 5.05, 1.92], [5.55, 0.94, 10.55], [0.11, 10.45, 5.65], [5.18, 9.78, 6.01], [9.1, 0.27, 0.06], [10.16, 8.39, 8.48], [0.38, 2.87, 0.62], [4.18, 9.04, 1.01], [5.38, 6.6, 5.97], [3.37, 1.56, 2.38]], "O": [[7.33, 1.81, 0.38], [1.0, 8.09, 0.67], [4.83, 0.83, 5.03], [8.59, 9.65, 1.69], [2.3, 1.94, 3.91], [1.45, 7.83, 8.29], [10.62, 3.39, 2.47], [6.77, 2.42, 6.6], [4.11, 9.68, 7.71], [0.25, 0.81, 0.83], [7.47, 10.0, 4.89], [10.06, 3.65, 7.56], [2.86, 10.52, 1.42], [8.01, 4.17, 2.92], [8.96, 5.53, 5.57], [1.71, 6.88, 5.56], [8.67, 6.65, 1.08], [4.05, 4.34, 9.8], [9.77, 9.28, 6.8], [9.76, 6.49, 8.86], [7.71, 4.3, 8.63], [3.97, 5.04, 5.5], [0.03, 6.24, 3.01], [7.58, 1.42, 3.24], [2.37, 2.72, 1.13], [3.65, 2.56, 6.84], [5.68, 9.64, 10.23], [1.52, 8.69, 3.31], [3.82, 1.45, 9.65], [6.45, 6.91, 9.74], [3.63, 8.01, 10.07], [9.13, 2.53, 5.4], [1.32, 10.44, 8.91], [4.16, 6.78, 7.56], [5.46, 3.36, 3.76], [2.02, 9.87, 5.95], [7.16, 4.38, 0.37], [1.03, 4.23, 5.07], [3.72, 7.42, 2.23], [9.72, 4.19, 10.55], [4.92, 4.6, 1.58], [6.34, 8.31, 6.92], [8.92, 9.07, 9.9], [5.17, 1.55, 1.76], [4.26, 8.37, 4.95], [1.9, 5.72, 0.35], [2.56, 4.96, 2.75], [9.13, 1.51, 9.21], [5.95, 6.52, 3.95], [0.91, 1.41, 6.53], [5.71, 9.37, 2.37], [1.32, 2.5, 9.45], [1.97, 4.76, 7.94], [6.48, 4.89, 6.0], [10.2, 0.16, 3.81]], "Zn": [[9.2, 2.61, 3.46], [0.05, 5.97, 4.95], [0.9, 10.38, 2.44], [5.52, 5.34, 10.46], [7.52, 1.22, 5.37], [5.69, 0.43, 3.31], [0.06, 1.41, 8.28], [9.76, 8.22, 0.85], [7.23, 8.94, 0.4], [8.04, 8.88, 6.48], [4.43, 5.17, 3.48], [0.21, 4.91, 8.77]]}}, "density": {"method": "The volume that VASP's r²SCAN+rVV10 gave after the learned potential's quench.", "known_error": "It was 4% from the measured density (root mean square) in 45 oxide glasses and dense films.", "g_per_cm3": 5.59}, "thermal_conductivity": {"method": "Calculated by the harmonic theory of Allen and Feldman, in r²SCAN+rVV10 without spin, by our plane-wave PAW DFT code. That relaxed the cell's atoms again at its volume, to 0.003 eV/Å, and found its force constants by perturbation theory, at 500 eV and Γ. They were interpolated to 4×4×4 wavevectors, with the long-ranged forces of the Born charges. A mode's diffusivity sums its couplings to the others by the heat flux, and we gave that sum's delta function a Gaussian's standard deviation of 1.1 meV, which is four spacings of the lower half of the modes. The modes have Bose–Einstein statistics, and the structure is frozen at every temperature. Anharmonicity, the long free paths of sound waves, any electrons' heat and a film's interfaces are left out.", "known_error": "It usually reads low, and it failed its check on films. For about 55 bulk oxide glasses at room temperature, it gave a median 0.8 of the measured value, and 0.65 to 1.1 for eight in ten. About a quarter of those were measured as diffusivities, which we multiplied by our own heat capacities. For 19 oxide and nitride films the median was 0.8 too, but that range was 0.5 to 1.6, and it predicted the changes between one laboratory's films no better than assuming none. In–Zn and In–Ga–Zn oxides read 0.45 to 0.75, and no oxide of Hf or Zr could be checked. Other temperatures are nearly unchecked, and the cold values can be much lower still, as Si₃N₄'s was at 100 K.", "at_300_k_w_per_m_k": 0.767, "along_x_y_and_z_at_300_k_w_per_m_k": [0.797, 0.719, 0.785], "by_temperature_w_per_m_k": {"100 K": 0.395, "150 K": 0.54, "200 K": 0.644, "250 K": 0.716, "300 K": 0.767, "400 K": 0.83, "500 K": 0.864, "600 K": 0.884}}, "dielectric_response": {"method": "Perturbation theory in r²SCAN+rVV10 by our DFT code, on a shifted 2×2×2 mesh, with the ions' part from the harmonic modes at Γ. One soft mode can dominate that part in a cell.", "known_error": "These weren't themselves checked against measurements. In 356 oxide cells both constants were a median 2% above those of a method in VASP, whose static constant erred by about 25% against measured oxides. That one was 1.6 to 1.8 times too high for five of nine films with much La or Zr, and only 0.4 to 0.6 of the four highest measured constants, those of Nb₂O₅, SrTa₂O₆, LaLuO₃ and a bismuth borate.", "electronic_dielectric_constant": 3.54, "static_dielectric_constant": 13.2, "mean_born_charges_e": {"Ga": 2.78, "Hf": 4.55, "Mg": 2.03, "O": -2.06, "Zn": 2.05}}, "notes_on_the_results": {"remarks": ["1 of the 6 melts showed Bragg peaks at first, and ended amorphous only when cooled again, faster."]}, "run_times": ["r²SCAN+rVV10 relaxation, perturbation theory with a field and Allen–Feldman sums in our DFT code (97 atoms): 632 s on 16 vCPUs (AMD EPYC)."]}